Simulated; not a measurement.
{"formula": "GeAsP", "space_group": "C2", "property": "phonon spectrum", "method": {"name": "harmonic phonons by finite displacements in r²SCAN+rVV10", "program": "The DFT code for the forces and phonopy 4.13 for the dynamical matrices, with our own scripts for the force constants, their interpolation and the sums", "known_error": "In our tests of r²SCAN on insulators without moments, the highest optical frequency at Γ, without any longitudinal shift, was typically 1.3% from the measured one (91 crystals) and the entropy at 298 K 1.2% (62), with nine in ten within about 6 and 4%, but one soft polar mode was 30% too low. Those tests had phonopy's usual interpolation, and not this one, which hasn't been tested against measurement. It's least sure for the softest sound waves, which it can make too stiff or too soft, and so for the displacements, above all in layers, chains or molecules."}, "notes": ["The force constants are from frozen waves at 6 distinct wavevectors, on a superlattice that is at least 10 Å across.", "The LO–TO splitting is from Born charges and ε∞ found by perturbation theory with r²SCAN.", "The optical frequencies at Γ are without the shift of the longitudinal modes.", "The sums over the modes are given whether or not the crystal survives to each temperature, and leave out anharmonicity and thermal expansion.", "An instability between the calculated wavevectors could be missed, as could a weak one to a uniform strain.", "The Debye temperature is that of a Debye spectrum with the same mean frequency, and can lie far from the usual one, which rests on the sound waves.", "Wavevectors q are in the reciprocal axes of the conventional cell.", "The remaining notes are on the crystal's structure and ground state.", "The gap in r²SCAN+rVV10 is typically 20 to 30% too narrow, by our tests."], "caution": "Some of these results are doubtful; see the notes after them.", "values": {"has_imaginary_modes": false, "highest_frequency_cm-1": 384, "optical_frequencies_at_gamma_cm-1": [102, 123, 125, 154, 163, 216, 226, 261, 266, 281, 313, 346, 358, 376, 379], "highest_longitudinal_frequency_at_gamma_cm-1": 384, "frequencies_at_zone_boundary_cm-1": {"q = (1, 0, 0)": [29, 31, 51, 93, 122, 123, 156, 166, 212, 228, 262, 265, 279, 313, 349, 357, 377, 380], "q = (1, 0, 1/2)": [47, 68, 91, 96, 131, 135, 155, 169, 207, 209, 264, 269, 285, 300, 354, 357, 374, 381], "q = (1/2, 1/2, 0)": [47, 68, 93, 94, 135, 140, 154, 155, 212, 216, 263, 264, 291, 292, 362, 363, 372, 373], "q = (0, 0, 1/2)": [48, 68, 92, 96, 125, 139, 154, 167, 204, 214, 263, 270, 287, 300, 352, 358, 373, 380], "q = (1/2, 1/2, 1/2)": [62, 78, 104, 106, 122, 130, 142, 149, 220, 223, 262, 264, 299, 300, 362, 363, 374, 375]}, "dispersion_cm-1": {"(ζ, 0, 0)": {"ζ = 0": [0, 0, 0, 102, 123, 125, 154, 163, 216, 226, 261, 266, 281, 313, 346, 358, 376, 379], "ζ = 1/4*": [12, 12, 20, 101, 123, 125, 154, 164, 216, 226, 261, 266, 281, 313, 346, 358, 376, 379], "ζ = 1/2*": [21, 22, 37, 98, 123, 124, 155, 164, 214, 227, 261, 266, 280, 313, 348, 358, 376, 380], "ζ = 3/4*": [27, 29, 48, 94, 123, 123, 155, 165, 213, 228, 261, 265, 279, 313, 349, 357, 376, 380], "ζ = 1": [29, 31, 51, 93, 122, 123, 156, 166, 212, 228, 262, 265, 279, 313, 349, 357, 377, 380]}, "(0, ζ, 0)": {"ζ = 0": [0, 0, 0, 102, 123, 125, 156, 163, 217, 226, 266, 267, 281, 313, 346, 360, 376, 384], "ζ = 1/4*": [28, 54, 67, 101, 122, 132, 156, 160, 215, 222, 264, 265, 284, 305, 353, 361, 373, 380], "ζ = 1/2*": [56, 61, 92, 95, 134, 141, 153, 156, 213, 214, 263, 264, 291, 292, 362, 363, 372, 373], "ζ = 3/4*": [50, 60, 69, 95, 119, 134, 153, 163, 211, 224, 263, 264, 282, 305, 355, 359, 374, 378], "ζ = 1": [29, 31, 51, 93, 122, 123, 156, 166, 212, 228, 262, 265, 279, 313, 349, 357, 377, 380]}, "(0, 0, ζ)": {"ζ = 0": [0, 0, 0, 102, 123, 125, 154, 165, 216, 229, 261, 266, 281, 313, 352, 358, 377, 379], "ζ = 1/8*": [17, 29, 40, 100, 121, 127, 153, 166, 215, 227, 262, 266, 282, 311, 352, 358, 376, 379], "ζ = 1/4*": [32, 55, 69, 99, 118, 133, 152, 167, 211, 222, 263, 267, 284, 307, 352, 358, 375, 379], "ζ = 3/8*": [43, 69, 79, 103, 120, 137, 152, 168, 206, 217, 263, 269, 286, 302, 352, 358, 373, 380], "ζ = 1/2": [48, 68, 92, 96, 125, 139, 154, 167, 204, 214, 263, 270, 287, 300, 352, 358, 373, 380]}}, "density_of_states": {"bin_width_cm-1": 20, "percent_of_modes": [0, 1, 5, 6, 5, 6, 9, 8, 3, 0, 8, 3, 0, 11, 7, 4, 0, 7, 15, 1]}, "mean_frequency_cm-1": 216, "mean_frequency_by_element_cm-1": {"Ge": 195, "As": 167, "P": 286}, "debye_temperature_of_the_mean_frequency_K": 414, "widest_gap_cm-1": 35, "branch_groups": [{"branches": 8, "range_cm-1": [0, 169], "kinetic_energy_percent": {"As": 47, "Ge": 37, "P": 16}}, {"branches": 2, "range_cm-1": [204, 229], "kinetic_energy_percent": {"As": 48, "Ge": 29, "P": 23}}, {"branches": 2, "range_cm-1": [261, 270], "kinetic_energy_percent": {"Ge": 60, "As": 36}}, {"branches": 2, "range_cm-1": [279, 314], "kinetic_energy_percent": {"P": 57, "Ge": 27, "As": 16}}, {"branches": 2, "range_cm-1": [346, 363], "kinetic_energy_percent": {"P": 80, "Ge": 12}}, {"branches": 2, "range_cm-1": [371, 384], "kinetic_energy_percent": {"P": 72, "Ge": 23}}], "zero_point_energy_meV_per_atom": 40.1, "vibrational_free_energy_meV_per_atom": {"50 K": 40, "100 K": 36, "200 K": 20, "298 K": -6, "600 K": -127, "1000 K": -346}, "vibrational_entropy_J_per_K_mol_atoms": {"50 K": 3.3, "100 K": 9.6, "200 K": 21.1, "298 K": 29.6, "600 K": 46.0, "1000 K": 58.5}, "isochoric_heat_capacity_J_per_K_mol_atoms": {"50 K": 5.8, "100 K": 12.8, "200 K": 20.0, "298 K": 22.4, "600 K": 24.3, "1000 K": 24.7}, "isochoric_specific_heat_at_298_K_J_per_g_K": 0.377, "mean_on_site_force_constant_N_per_m": {"Ge": 207, "As": 154, "P": 168}, "rms_displacement_along_one_axis_at_298_K_Å": {"Ge": 0.1, "As": 0.104, "P": 0.104}, "rms_displacement_along_one_axis_at_0_K_Å": {"Ge": 0.042, "As": 0.044, "P": 0.051}, "rms_displacement_by_axis_at_298_K_Å": {"Ge": {"a": 0.122, "b": 0.085, "c": 0.084}, "As": {"a": 0.11, "b": 0.099, "c": 0.098}, "P": {"a": 0.118, "b": 0.097, "c": 0.097}}}, "structure": {"cell": {"a": 12.807, "b": 5.036, "c": 5.041, "beta": 110.36}, "sites": [["Ge", "4c", 0.2499, 0, 0.246], ["As", "4c", 0.1217, 0.6594, 0.2969], ["P", "4c", 0.1329, 0.3314, 0.9783]], "relaxed_in": "r²SCAN+rVV10", "starting_structure": "a calculated one from the Alexandria database"}, "ground_state": {"method": "r²SCAN+rVV10", "program": "dft", "energy_above_hull_meV_per_atom": 60, "magnetic_order": "none"}, "notes_on_the_results": {"notes": ["For the interpolation, each force constant, apart from the dipoles' part, which is summed by Ewald's method, is shared among its pair's periodic images, with weights that fall as the seventh power of their distance, and the shares are then adjusted to meet Born and Huang's conditions of rotational invariance and zero stress. That leaves the modes at the superlattice's own wavevectors as they were calculated.", "The zone's boundary is listed only where a wave doubles the cell. The softest mode there has 42% of its kinetic energy on Ge, 42% on As and 16% on P, and moves the atoms mostly along b.", "The displacements are rough, since they rest on long waves that slide layers, chains or molecules past one another.", "The dispersion's lines are in the reciprocal axes of the conventional cell, and run from Γ up to the wave that doubles the primitive cell. A point with * is interpolated, which is least sure for the lowest branches, and can make a real mode imaginary, or an imaginary one real. At ζ = 0 the longitudinal modes have their shift for that direction."]}, "run_times": {"this_property": ["r²SCAN+rVV10 single point, 19 runs (6 atoms, 192 k-points): 23 to 51 s each on 4 vCPUs (Intel Xeon), summing to 12 min.", "r²SCAN+rVV10 single point, 63 runs (12 atoms, 96 k-points): 11 to 22 s each on 16 vCPUs, summing to 18 min.", "r²SCAN DFPT permittivity and Born charges with their ground state (6 atoms, 120 k-points, 540-point k-mesh for the density and further k-points of its own for the field's response): 57 s on 16 vCPUs (Intel Xeon).", "phonopy, phonon spectrum and thermal properties from given force constants (6 atoms): 2 s on 4 vCPUs (AMD EPYC).", "phonopy, phonon spectrum and thermal properties from given force constants (6 atoms): 11 s on 1 vCPU (Intel Xeon).", "phonopy, phonon density of states from given force constants (6 atoms): 5 s on 1 vCPU (Intel Xeon).", "phonopy, phonon dispersion from given force constants (6 atoms): 1 s on 1 vCPU (Intel Xeon).", "Together these used 5.8 vCPU-hours."]}}